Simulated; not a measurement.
{"formula": "Ca5Mg2Ga", "space_group": "Pbam", "property": "optical response and colour of a metal", "method": {"name": "r²SCAN", "program": "dft", "known_error": "In our tests on 21 metals, its reflectance near 633 nm missed the measured one by 4 percentage points in the median, but by 19 to 28 in copper, TiN and AuAl₂, and in an earlier test by 38 in VN."}, "notes": ["The spectrum is that of independent particles, without local fields or spin–orbit coupling. The free electrons' damping isn't calculated, but taken as 0.1 eV. The transitions between bands are smeared by 0.1 eV, and their lifetimes, which would smooth peaks and dips, are left out.", "A reflectance is a flat surface's at normal incidence, and the colour is that of its mirror reflection in daylight. They and ε are means over polarisations. The film is free-standing and has that mean ε, and the sunlight is AM1.5G. The sphere is far smaller than the wavelength, and a value for a range is a mean over photon energy.", "The lowest plasmon is taken as the first energy at which ε₁ rises through zero with an ε₂ under 2, or under 5 if that zero is sharp. The strongest peak of energy loss can lie far higher. Over 8 eV ε₁ often grazes zero, so the plasmon can be many eV wide, and another zero could have counted. Its energy hasn't been tested against measurement."], "values": {"unscreened_plasma_energy_of_free_electrons_eV": 2.83, "least_unscreened_plasma_energy_over_polarisations_eV": 2.64, "polarisation_of_plasmon_and_onset": "along c", "lowest_plasmon_eV": 9.92, "interband_onset_eV": null, "reflectance_percent": {"450 nm": 60, "550 nm": 70, "633 nm": 69, "650 nm": 70}, "permittivity_at_633_nm": {"ε1": -9.4, "ε2": 8.2}, "interband_ε2": {"0.5 eV": 99, "0.75 eV": 54, "1 eV": 33, "1.25 eV": 19, "1.5 eV": 12, "2 eV": 7.9, "3 eV": 3.5, "5 eV": 2.9}, "plasmonic_quality_−ε1/ε2_at_633_nm": 1.2, "colour_CIELAB": {"L*": 86, "a*": -2, "b*": 7, "C*": 8}, "sunlight_absorbed_by_an_opaque_piece_percent": 29, "daylight_through_a_10_nm_film_percent": 48, "width_of_hyperbolic_range_eV": 0.0, "absorption_of_a_small_sphere_in_water_um2_per_um3": {"400 to 700 nm": 48, "700 to 1350 nm": 5.2}, "mean_interband_ε2_from_800_to_2500_nm": 38}, "structure": {"cell": {"a": 7.062, "b": 13.528, "c": 5.39}, "sites": [["Ca", "2a", 0, 0, 0], ["Ca", "4g", 0.1113, 0.2801, 0], ["Ca", "4h", 0.1635, 0.5977, 0.5], ["Mg", "4h", 0.1416, 0.8603, 0.5], ["Ga", "2c", 0, 0.5, 0]], "relaxed_in": "r²SCAN", "starting_structure": "a calculated one from the Alexandria database"}, "ground_state": {"method": "r²SCAN", "program": "dft", "energy_above_hull_meV_per_atom": 59, "magnetic_order": "none"}, "notes_on_the_results": {"notes": ["The free electrons' plasma energy is 2.83 eV (2.9 along a, 2.6 along b and 3.0 along c). The plasmon is given for light polarised along c, where the crystal conducts best. With the transitions between bands, the lowest plasmon lies at 9.92 eV, where that polarisation's ε₁ rises through zero and ε₂, with the free electrons' part, is 0.17.", "For light polarised along c, the ε₂ of the transitions between bands is already over 1 at 0.3 eV, the lowest energy that is looked at, so no onset is given. A clear window, in which it stays under 1 just above the plasmon, is looked for only where the plasmon lies under 5 eV.", "At 633 nm, by axis, ε is −7.5 + 9.9i along a, −11 + 5.9i along b and −9.5 + 8.7i along c. Depending on the polarisation, it reflects 62% along a, 78% along b and 68% along c, a contrast of 16 points.", "Between 0.5 and 5 eV, a small sphere of it in water absorbs with its most prominent peak at 4.24 eV, where its cross-section for each volume is 112 μm² per μm³ and ε is −2.0 + 2.4i for the polarisation that absorbs most. The sphere's plasmon needs ε₁ near −3.5 and a small ε₂.", "From 3.72 eV to 3.87 eV, ε₁ is negative for one polarisation and positive for another. But to count as hyperbolic it has to be larger in size than ε₂ in both, and no such range is 0.05 eV wide. Within that stretch it comes nearest at 3.80 eV, where ε is −2.3 + 3.0i along a, 0.25 + 3.9i along b and −2.1 + 4.0i along c."]}, "run_times": {"this_property": ["r²SCAN single point with independent-particle optics (16 atoms, 126 k-points, 63-point k-mesh for the optics, 274 bands, k·p interpolation between the k-points): 68 s on 16 vCPUs (AMD EPYC)."]}}